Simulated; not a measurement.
{"formula": "TiReSi", "space_group": "P-62m", "property": "orbital make-up of the electronic states", "method": {"name": "r²SCAN, with Löwdin's projections of the states", "program": "our DFT code", "known_error": "In our tests on 61 crystals, our DFT code and VASP agreed within 0.05 eV on a centre and 1 point on a share nine times in ten, but another choice of orbitals often changes a share by 10 to 60% of itself, and typically moves a centre by 0.1 eV, or by 0.3 for an early metal's d and 0.7 for a metal's p."}, "notes": ["Our DFT code projects the states on free atoms' orbitals, made orthogonal by Löwdin's method, and our own script averages over energy, so counts and shares are approximate.", "A shell's centre is the mean energy of the middle 80% of its filled states, over all its element's atoms, and its marks are the means around their 10% and 90% points. Its count includes its share of the bonds, so a formally empty shell has one too.", "Energies are from the Fermi level, and states are counted down to −12 eV, or −17 for Ti 3d and Si 3p. A shell may have gaps between its marks, so its centre is a mean and needn't be a level. Weight in a distant band can pull a mark far out, and the centre too.", "Densities of states are of both spins, and are converged to about 5%, except beside narrow peaks and in dips. Those at the Fermi level are averaged over about 0.1 eV, so beside a steep edge they take in its tail.", "The rest of the states lies in shells that aren't named, such as most elements' outer s, or in no orbital, as between the atoms. Most metals' empty p shells aren't projected on, so their neighbours' counts and shares take in part of that weight.", "These states are calculated without spin–orbit coupling, which would split Re 5d."], "values": {"filled_shells": {"Ti 3d": {"electrons_per_atom": 2.9, "centre_eV": -2.21, "lower_mark_eV": -5.4, "upper_mark_eV": -0.6}, "Re 5d": {"electrons_per_atom": 6.2, "centre_eV": -2.64, "lower_mark_eV": -5.6, "upper_mark_eV": -0.7}, "Si 3p": {"electrons_per_atom": 3.0, "centre_eV": -3.96, "lower_mark_eV": -6.4, "upper_mark_eV": -1.4}}, "states_at_the_fermi_level_per_eV_per_atom": 0.21, "mean_states_per_eV_per_atom_in_ranges_from_the_fermi_level": {"−1.5 to 0 eV": 0.67, "−0.3 to 0 eV": 0.33, "0 to 0.3 eV": 0.16, "0 to 1.5 eV": 0.42}, "shares_at_the_fermi_level_percent": {"Re 5d": 43, "Ti 3d": 41, "Si 3p": 9, "the rest": 7}, "states_at_the_fermi_level_per_eV_per_atom_of_its_element": {"Ti 3d": 0.26, "Re 5d": 0.27, "Si 3p": 0.054}}, "structure": {"cell": {"a": 6.778, "c": 3.228}, "sites": [["Ti", "3f", 0.4023, 0, 0], ["Re", "3g", 0.7379, 0, 0.5], ["Si", "1a", 0, 0, 0], ["Si", "2d", "1/3", "2/3", 0.5]], "relaxed_in": "r²SCAN", "starting_structure": "a calculated one from the Materials Project"}, "ground_state": {"method": "r²SCAN", "program": "our DFT code", "energy_above_hull_meV_per_atom": 0, "magnetic_order": "none"}, "notes_on_the_results": {"notes": ["Within 1.5 eV of the Fermi level the density of states, per eV and atom and averaged over about 0.1 eV, is highest (1.04) at −0.75 eV. It stays above half of that from −2.83 to −0.43 eV, which reaches beyond those 1.5 eV. Within 1.5 eV of the Fermi level it is lowest (0.15) at +0.50 eV."]}, "run_times": {"this_property": ["Our DFT code, r²SCAN single point with density of states (9 atoms, 396 k-points, 2,420-point k-mesh for the density of states): 44 s on 4 vCPUs (AMD EPYC)."]}}